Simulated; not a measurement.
{"formula": "Zn3BeTe4", "space_group": "P-43m", "property": "point defect", "of": {"defect": "interstitial Te"}, "method": {"name": "HSE06 supercell at one k-point, with the atoms held where r²SCAN+rVV10 left them after a search in PBEsol, and corrected for its size", "program": "VASP 6.6.1, with our DFT code for the band gap and the permittivities, and pydefect 0.10.1 for the correction"}, "notes": ["Charges from +4 to −2 were calculated, in a supercell of 48 atoms whose images lie 10.3 Å apart. There, at one mean-value k-point, away from Γ, VASP relaxed 24 defect structures with PBEsol, and then, with r²SCAN+rVV10, the best at each charge that the defect held. A relaxation stops, often at its first step in the second functional, once it is predicted to gain under 4 meV more in the first or 8 meV in the second, and that gain is counted. One that runs out of steps may have up to 50 meV left. The size correction (after Kumagai and Oba) uses a static permittivity of 9.8.", "Each charge's spin was chosen at a k-point that splits degenerate levels, and in PBEsol unless another came close there, so a higher one may be the true one. Only its likeliest places were calculated, so a lower one may have been missed. Only the nearest neighbours are listed, so longer bonds may be left out.", "The remaining notes are on the crystal's structure and ground state.", "The gap in r²SCAN+rVV10 is typically 20 to 30% too narrow, by our tests.", "With spin–orbit coupling a gap in r²SCAN+rVV10 is usually too narrow, so it needn't be nearer the real one than the gap without."], "caution": "Some of these results are doubtful; see the notes after them.", "structure": {"cell": {"a": 5.972}, "sites": [["Zn", "3c", 0, 0.5, 0.5], ["Be", "1a", 0, 0, 0], ["Te", "4e", 0.2393, 0.2393, 0.2393]], "relaxed_in": "r²SCAN+rVV10", "starting_structure": "a calculated one, made by putting other elements into a structure from the Materials Project or the Crystallography Open Database and relaxing it with the learned potential PET-OMat"}, "values": {"host_band_gap_eV": 2.78, "stable_charges": [2, 1, 0, -2], "transition_levels": [{"charges": "+2/+1", "above_valence_band_eV": 0.03, "below_conduction_band_eV": 2.75}, {"charges": "+1/0", "above_valence_band_eV": 0.3, "below_conduction_band_eV": 2.48}, {"charges": "0/-2", "above_valence_band_eV": 2.1, "below_conduction_band_eV": 0.68}]}, "ground_state": {"method": "r²SCAN+rVV10", "program": "our DFT code", "energy_above_hull_meV_per_atom": 12, "magnetic_order": "none"}, "notes_on_the_results": {"notes": ["VASP then ran HSE06 on six of the defect's structures and on the perfect cell, with the atoms held. Those are the states that were stable in r²SCAN or might become so, and the hybrid hasn't tested any other charge. The valence-band top is the perfect cell's highest level, moved by r²SCAN's step from its k-point to the true top, and the gap of 2.8 eV is HSE06's by our DFT code. These values leave out spin–orbit coupling, which narrows the ground state's gap by 0.28 eV.", "As the Fermi level rises through the gap, the defect's charge goes from +2 to +1, then 0, then −2. (+2/+1) lies 0.03 eV above the valence-band top and 2.75 eV below the conduction-band bottom. (+1/0) lies 0.30 eV above the valence-band top and 2.48 eV below the conduction-band bottom. (0/−2) lies 2.10 eV above the valence-band top and 0.68 eV below the conduction-band bottom. It takes more than one electron at once (negative U), and there the charge −1 lies 0.28 eV higher.", "Counting from the valence-band top, the study from r²SCAN+rVV10's energies, in the same gap, has (+1/0) at 0.34 eV; (0/−2) at 2.07 eV.", "At a charge of −2, it has 4 Zn at 2.54 to 3.01 Å, and 3 Te atoms have moved 0.6 to 0.8 Å away from it. At a charge of 0, it has 1 Be at 2.29 Å, 1 Te at 2.71 Å and 1 Zn at 3.00 Å, and one Te atom has moved 1.4 Å away from it. At a charge of +1, with one unpaired electron and 49% of the atoms' spin on one Te, it has 1 Be at 2.33 Å, 1 Te at 2.67 Å and 1 Zn at 3.10 Å, and one Te atom has moved 1.4 Å away from it. At a charge of +2, it has 1 Zn at 2.54 Å and 2 Te at 2.73 Å, and one Zn atom has moved 1.4 Å away from it.", "That near the valence-band top, and at so high a charge, (+2/+1) may not lie in the gap at all, given the error of the correction for the cell's size.", "HSE06 often makes so wide a gap too narrow, by a few tenths of an eV or, in the widest, by over 2 eV, so levels may lie further from one edge or both than is given, and one just inside the true gap may be missed."], "on_the_method": {"known_error": "This sort of defect wasn't checked systematically, but donors' levels deeper than 0.1 eV were 0.3 eV from measured ones on average, and anion vacancies' 0.5 eV."}}, "run_times": {"this_property": ["Our DFT code, r²SCAN single point, 2 runs (8 atoms): 6 s (54 k-points) and 8 s (256 k-points) on 4 vCPUs (AMD EPYC).", "Our DFT code, r²SCAN single point with band energies, 2 runs (8 atoms, 54 k-points): 5 s (bands at 4 k-points) and 8 s (bands at 19 k-points) on 4 vCPUs (AMD EPYC).", "Our DFT code, HSE06 single point (8 atoms, 54 k-points): 18 s on 16 vCPUs (AMD EPYC).", "Our DFT code, r²SCAN single point with band energies (8 atoms, 5×5×5 k-mesh, bands at 4 k-points): 9 s on 4 vCPUs (AMD EPYC).", "Our DFT code, r²SCAN DFPT Γ-point phonons, permittivity and Born charges with their ground state (8 atoms, 5×5×5 k-mesh, further k-points of its own for the field's response): 93 s on 4 vCPUs (Intel Xeon Platinum 8124M).", "pydefect, finite-size charge corrections, 40 runs: 2 to 4 s each on 4 vCPUs, summing to 1.7 min.", "Its runs, timed or not, include those on the perfect crystal, and the semilocal search for the defect's structures."]}}